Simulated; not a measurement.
{"formula": "Cs2CaNiCl6", "space_group": "R-3m", "property": "relaxed structure and formation energy", "method": {"name": "r²SCAN+U+rVV10 (U = 2.4 eV on Ni)", "program": "dft", "known_error": "On oxides and halides with a U in our tests, it missed measured formation enthalpies by 0.03 eV per atom and volumes by 2% on average. Its competing phases and elements may have used any of our builds. Put on one zero, their energies agreed within 0.13 meV per atom in nine of ten, but about one magnetic run in fifty ended in another state."}, "notes": ["A learned potential took the relaxation's first steps, and DFT finished it. No distortion of lower symmetry was looked for, except any that an order of spins or orbitals brings, so the crystal may be unstable against one.", "The hull is built from a list of measured and predicted phases of these elements, in the same method. Most of those were relaxed by a learned potential and then loosely by DFT, which in a few left the potential's cell as it was.", "The energies of the metals with a U, and of O₂, F₂ and Cl₂, each have a shift that is fitted to measured formation enthalpies.", "A label such as Cs1 counts that element's sites, in the structure's order.", "The formation energy is relative to bcc Cs, fcc Ca, Ni's fitted energy and Cl₂'s fitted energy.", "Our list of phases has no other structure of this formula, so none was compared.", "Its gap is called direct or indirect in the zone of the magnetic cell, which is twice as large as the crystal's primitive cell and folds its bands.", "In our tests on five chlorides and bromides, the gap in r²SCAN with a U was up to 1.5 eV too narrow.", "r²SCAN+U+rVV10 can choose the wrong magnetic order, or give one to a crystal that really has none."], "caution": "Some of these results are doubtful; see the notes after them.", "structure": {"cell": {"a": 7.287, "c": 36.366}, "sites": [["Cs", "6c", 0, 0, 0.1271], ["Cs", "6c", 0, 0, 0.2889], ["Ca", "6c", 0, 0, 0.4115], ["Ni", "3a", 0, 0, 0], ["Ni", "3b", 0, 0, 0.5], ["Cl", "18h", 0.1581, 0.8419, 0.4612], ["Cl", "18h", 0.1561, 0.8439, 0.0384]], "relaxed_in": "r²SCAN+U+rVV10 (U = 2.4 eV on Ni)", "before_relaxation": {"source": "a calculated one from the Alexandria database", "space_group": "R-3m", "cell": {"a": 7.445, "c": 36.888}, "sites": [["Cs", "6c", 0, 0, 0.1272], ["Cs", "6c", 0, 0, 0.2902], ["Ca", "6c", 0, 0, 0.411], ["Ni", "3a", 0, 0, 0], ["Ni", "3b", 0, 0, 0.5], ["Cl", "18h", 0.1538, 0.8462, 0.4614], ["Cl", "18h", 0.155, 0.845, 0.0382]]}}, "values": {"formation_energy_eV_per_atom": -2.093, "energy_above_hull_meV_per_atom": 24, "band_gap_eV": 3.3, "gap_is_direct": false, "least_direct_gap_eV": 3.31, "density_g_per_cm3": 3.44, "volume_Å3_per_atom": 27.87, "magnetic_order": "antiferromagnetic", "kind_of_order_is_decided_in_this_method": false, "net_moment_μB_per_formula_unit": 0.0, "dimensions_of_bonding": 3, "is_polar": false, "nearest_neighbours_Å": {"Ni–Cl": 2.41, "Ca–Cl": 2.66, "Cs–Cl": 3.61}, "neighbours": {"Cs1": "12 Cl (3 at 3.61, 6 at 3.65 and 3 at 3.78 Å) [CsCl₁₂ anticuboctahedron]", "Cs2": "12 Cl (6 at 3.65 and 6 at 3.75 Å) [CsCl₁₂ cuboctahedron]", "Ca": "6 Cl (3 at 2.66 and 3 at 2.69 Å) [CaCl₆ octahedron, angles 80 to 93°]", "Ni1": "6 Cl at 2.41 Å [NiCl₆ octahedron]", "Ni2": "6 Cl at 2.45 Å [NiCl₆ octahedron]", "Cl1 and Cl2": "1 Ni at 2.41 to 2.45 Å, 1 Ca at 2.66 to 2.69 Å and 4 Cs at 3.61 to 3.78 Å"}, "shortest_distances_of_other_pairs_Å": {"Ca–Ni": 3.22}, "lowest_mixture_of_other_formulas": [{"formula": "CsCaCl3", "space_group": "Pm-3m", "share_of_atoms": 0.5, "formation_energy_eV_per_atom": -2.624, "structure_is_from": "the Materials Project"}, {"formula": "CsNiCl3", "space_group": "P6_3/mmc", "share_of_atoms": 0.5, "formation_energy_eV_per_atom": -1.611, "structure_is_from": "the Materials Project"}], "energy_above_that_mixture_meV_per_atom": 24}, "notes_on_the_results": {"notes": ["Through its 6 Cl, Ca shares a face with 1 Ni, and corners with 3 Ni. Through its 6 Cl, Ni1 shares corners with 6 Ca. Through its 6 Cl, Ni2 shares faces with 2 Ca. That count leaves out Cs.", "The magnetic order is undecided, since the lowest states are too close to rank with confidence. The spins lie 7.3 Å or more apart and hardly couple, so they would be paramagnetic at all but the lowest temperatures.", "Occupations of the d shells' natural orbitals, out of 1 for each spin, with U = 2.4 eV on Ni: Ni1, majority 1.00 × 5 and minority 1.00 × 3, 0.16 × 2; Ni2, majority 1.00 × 5 and minority 1.00 × 2, 0.99, 0.17 × 2."]}, "run_times": {"relaxation_and_ground_state": ["The learned potential PET-OMat, first guess at the structure, which DFT may not use (20 atoms): 11 s on 4 vCPUs (AMD EPYC).", "r²SCAN+U+rVV10 single point, 4 runs (20 atoms): from 11 s (16 k-points, light settings) to 21 s (25 k-points, spin-polarised) on 4 vCPUs, summing to 62 s.", "r²SCAN+U+rVV10 single point, 10 runs (spin-polarised): from 9 s (20 atoms, 32 k-points, light settings) to 44 s (40 atoms, 50 k-points) on 16 vCPUs (Intel Xeon), summing to 3.6 min.", "r²SCAN+U+rVV10 relaxation (20 atoms, 25 k-points, spin-polarised, 5 steps): 13 s on 16 vCPUs (Intel Xeon).", "r²SCAN+U+rVV10 single point with band energies, 2 runs (40 atoms, 50 k-points, spin-polarised): 77 s (bands at 21 k-points) and 2.8 min (bands at 56 k-points) on 16 vCPUs (Intel Xeon).", "Together these used 2.2 vCPU-hours."]}}